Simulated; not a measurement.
{"layers_of": "OH", "formula": "HO", "series": "Only the coverage changes.", "face": "C54-TiSi₂(131)", "about": "Part of a network of reactions for the thermal atomic layer deposition of TiSi2 on itself. The slab was cut from the crystal at rev-vdW-DF2's lattice (a = 4.805, b = 8.267, c = 8.541 Å), and is 7.5 Å thick, with its lowest 50% of atoms held and Si and Ti outermost. In rev-vdW-DF2 its surface energy is 10% above that of the lowest face that was tried, (111), at chemical potentials midway between those of the film's equilibria with its two neighbouring solids. In rev-vdW-DF2's tests of this slab with Cl, CO and an adatom, a finer k-mesh than the energies' moved an energy of adsorption by up to 0.01 eV (0.8%), a wider cell (where the site was the same) by 0.008 eV (0.5%), and more held layers by 0.01 eV (0.7%), where the percentages are of those energies' mean size. By rev-vdW-DF2's static energies this ending would take up more Si even at the film's Si-poor limit, so a lone fragment here binds to a face that would probably be partly covered. The film is taken to be this form of the crystal, though it may grow in another, or be amorphous.", "method": "Plane-wave PAW DFT in our DFT code. rev-vdW-DF2 made the structures and vibrations, from starts that learned potentials proposed, and r²SCAN+rVV10, optB88-vdW and RPBE are single points on those structures. optB88-vdW is close kin to rev-vdW-DF2, so their agreement shows little. RPBE has no dispersion, so it binds large fragments too weakly, to the slab and to each other. A star marks what is adsorbed. Energies are electronic, with no zero-point energy unless they say so. PET-MAD ran with D3 dispersion. The slab is Ti24Si48, with its lowest 36 atoms held, in a cell of 1.11 nm² by 25 Å, with a dipole correction. Its k-mesh is 2×2 shifted for structures and 3×3 shifted for energies, which are extrapolated from a Gaussian smearing of 0.2 eV. Each energy had a search for lower electronic states. rev-vdW-DF2's also tested for a magnet, and the other methods have spin only where it found one. Each layer is the lowest that was found with every copy whole and touching the slab, and with no atom of the slab over about 1.8 Å from its site. It has to repeat with the cell, so an order that doesn't fit is missed. Copies may not come within bonding distance, of about 1.25 single bonds, except by metal, Si or B atoms, or as bare P. Nothing here tests a layer against breaking up, or against a compound of the film.", "known_errors": ["Against 9 binding energies of H, O and small molecules on Ru, Rh and Ir, derived from measurements, the mean absolute error was 0.33 eV (29% of the mean size) in rev-vdW-DF2, 0.49 (43%) in r²SCAN+rVV10, 0.33 (29%) in optB88-vdW and 0.29 (25%) in RPBE. In rev-vdW-DF2, all of them were too strong. RPBE's error is mostly that of NH₃ and two alkanes, which it binds too weakly or not at all. In rev-vdW-DF2, 7 differences between them of over 0.2 eV (0.61 on average) were 25% off, and 100% had the right sign. So rev-vdW-DF2 missed our pass mark (0.2 eV and 25%, with differences under 50% off and 85% right in sign). Trends between faces are barely tested. No measured case had a halogen, a precursor or a large ligand, or was on Mo or a compound.", "Against the 7 densest layers seen in vacuum on Ru and Rh, the mean absolute error was 0.10 of a layer (17% of the mean size) in rev-vdW-DF2, 0.14 (23%) in r²SCAN+rVV10, 0.10 (17%) in optB88-vdW and 0.08 (14%) in RPBE. Ours end where one more molecule binds by under 30 kT, partly at assumed temperatures, and Cl's and Br's were 56% and 31% too dense in rev-vdW-DF2, though slow sticking may limit the measured ones. Against 2 measured falls of binding with coverage on Ru, the mean absolute error was 0.18 eV (41% of the mean size) in rev-vdW-DF2, 0.15 (34%) in r²SCAN+rVV10, 0.18 (40%) in optB88-vdW and 0.07 (16%) in RPBE. So rev-vdW-DF2 met our pass mark (20% in the layers, and 0.2 eV and 50% in the falls). No measured case was of a large ligand, or on Mo or a compound.", "For 42 random fragments and faces, a search twice as long from another seed differed by 0.010 eV a copy on average over 216 counts (4% of their mean change with coverage), and 0.24 at worst, where no atom of the slab had moved by over 0.8 Å. Where one had, it was 0.037 eV a copy on average over 69 counts (11% of their mean change with coverage), and 0.23 at worst.", "In 54 random cases with no spin in the narrower cells, VASP's r²SCAN+rVV10 gave the changes in a copy's mean energy with coverage within 0.011 eV of this program's on average (2.4% of their mean size), and 0.05 eV at worst."], "search": "At each count the learned potential PET-MAD began 80 to 96 relaxations, of ordered and random arrangements and of changes to the lowest. Another learned potential also ranked the lowest, with short anneals. DFT relaxed up to 4 of each count, and a lower one may exist.", "reaction": "H2O(g) → OH* + 0.5 H2(g)", "how_to_read": "A further copy's energy is the mean for those added since the row before. Structures have z from the clean slab's highest atom. Distances between copies leave out H. Only the last listed copy vibrates, with everything else still, and it needn't be a typical one.", "clean_face_in_rev-vdW-DF2": {"sides_Å": [[11.3, 0.0], [-0.33, 9.78]], "repeats_of_its_smallest_cell": 3, "work_function_eV": 4.38, "highest_atoms_Å": "Si 7.23 2.15 -2.34; Si 3.25 8.67 -2.34; Si 10.89 5.41 -2.34; Ti 9.73 1.04 -2.31; Ti 5.75 7.56 -2.31; Ti 2.09 4.30 -2.31; Si 4.61 3.26 -2.24; Si 0.95 0.00 -2.24; Si 8.27 6.52 -2.24; Si 8.34 4.55 -0.61; Si 4.68 1.29 -0.61; Si 0.70 7.81 -0.61; Ti 10.79 3.55 -0.62; Ti 7.13 0.28 -0.62; Ti 3.15 6.81 -0.62; Si 1.98 2.47 -0.55; Si 9.29 8.99 -0.55; Si 5.63 5.73 -0.55; Si 11.26 1.05 -0.03; Si 7.28 7.57 -0.03; Si 3.62 4.31 -0.03; Ti 6.21 3.27 -0.07; Ti 2.55 0.00 -0.07; Ti 9.87 6.53 -0.07; Si 8.75 2.11 0.00; Si 4.76 8.63 0.00; Si 1.10 5.37 0.00"}, "layers": [{"copies": 1, "per_nm²": 0.9, "each_further_copy_eV": {"rev-vdW-DF2": -1.52, "r²SCAN+rVV10": -1.55, "optB88-vdW": -1.61, "RPBE": -1.18, "range": "0.43 eV, 29% of their mean size (0.09 eV without RPBE)", "signs": "agree"}, "in_rev-vdW-DF2": {"copies_by_their_bonds": {"O to 1 Ti": 1}, "bonds_to_the_slab_Å": {"O–Ti": "1.80"}, "mean_bader_charge_e": -0.56, "work_function_eV": 4.28, "largest_move_of_a_slab_atom_Å": 0.21, "the_last_copy's_wavenumbers_cm-1": "89 95 210 264 616 3794", "structure_Å": "O 6.20 3.39 1.93; H 6.07 3.69 2.84"}}, {"copies": 3, "per_nm²": 2.7, "each_further_copy_eV": {"rev-vdW-DF2": -1.51, "r²SCAN+rVV10": -1.55, "optB88-vdW": -1.6, "RPBE": -1.18, "range": "0.42 eV, 29% of their mean size (0.09 eV without RPBE)", "signs": "agree"}, "mean_of_all_copies_eV": {"rev-vdW-DF2": -1.51, "r²SCAN+rVV10": -1.55, "optB88-vdW": -1.6, "RPBE": -1.18}, "in_rev-vdW-DF2": {"copies_by_their_bonds": {"O to 1 Ti": 3}, "bonds_to_the_slab_Å": {"O–Ti": "1.80"}, "to_the_nearest_other_copy_Å": "4.90", "mean_bader_charge_e": -0.56, "work_function_eV": 4.14, "largest_move_of_a_slab_atom_Å": 0.21, "the_last_copy's_wavenumbers_cm-1": "86 91 204 268 615 3791", "structure_Å": "O 6.24 3.42 1.93; H 6.36 3.82 2.80; O 9.89 6.68 1.93; H 10.01 7.08 2.80; O 2.58 0.15 1.93; H 2.70 0.54 2.81"}}, {"copies": 6, "per_nm²": 5.4, "each_further_copy_eV": {"rev-vdW-DF2": -1.03, "r²SCAN+rVV10": -1.15, "optB88-vdW": -1.09, "RPBE": -0.56, "range": "0.59 eV, 62% of their mean size (0.12 eV without RPBE)", "signs": "agree"}, "mean_of_all_copies_eV": {"rev-vdW-DF2": -1.27, "r²SCAN+rVV10": -1.35, "optB88-vdW": -1.34, "RPBE": -0.87}, "in_rev-vdW-DF2": {"copies_by_their_bonds": {"O to 1 Ti": 3, "O to 1 Si and 1 Ti": 2, "O to 1 Si": 1}, "bonds_to_the_slab_Å": {"O–Si": "1.72 to 1.75", "O–Ti": "1.81 to 2.20"}, "to_the_nearest_other_copy_Å": "2.55 to 3.44", "mean_bader_charge_e": -0.69, "work_function_eV": 4.09, "largest_move_of_a_slab_atom_Å": 0.27, "the_last_copy_is_bonded": "O to 1 Si and 1 Ti", "the_last_copy's_wavenumbers_cm-1": "196 309 554 890 992 3058", "structure_Å": "O 5.63 9.36 1.27; H 6.16 8.64 1.72; O 7.11 7.32 1.64; H 7.96 7.13 2.11; O 6.34 3.06 1.93; H 6.17 3.58 2.73; O 2.63 0.14 1.95; H 3.24 0.25 2.69; O 9.76 6.63 1.95; H 10.39 6.48 2.67; O 8.11 1.28 1.13; H 7.52 1.81 1.74"}}, {"copies": 9, "per_nm²": 8.1, "each_further_copy_eV": {"rev-vdW-DF2": -0.98, "r²SCAN+rVV10": -1.06, "optB88-vdW": -1.04, "RPBE": -0.54, "range": "0.52 eV, 57% of their mean size (0.08 eV without RPBE)", "signs": "agree"}, "mean_of_all_copies_eV": {"rev-vdW-DF2": -1.18, "r²SCAN+rVV10": -1.25, "optB88-vdW": -1.24, "RPBE": -0.76}, "in_rev-vdW-DF2": {"copies_by_their_bonds": {"O to 1 Si and 1 Ti": 4, "O to 1 Ti": 3, "O to 1 Si": 2}, "bonds_to_the_slab_Å": {"O–Si": "1.73 to 1.80", "O–Ti": "1.82 to 2.22"}, "to_the_nearest_other_copy_Å": "2.55 to 3.52", "mean_bader_charge_e": -0.73, "work_function_eV": 3.9, "largest_move_of_a_slab_atom_Å": 0.42, "the_last_copy_is_bonded": "O to 1 Si and 1 Ti", "the_last_copy's_wavenumbers_cm-1": "233 293 507 902 1035 3166", "structure_Å": "O 3.39 4.03 1.64; H 4.19 3.68 2.09; O 5.63 9.40 1.27; H 6.15 8.69 1.74; O 9.79 6.72 1.97; H 10.49 6.86 2.63; O 6.21 3.22 1.92; H 6.55 3.94 2.48; O 8.07 1.40 1.05; H 7.48 1.88 1.69; O 7.10 7.36 1.68; H 7.97 7.22 2.13; O 10.95 2.17 1.18; H 11.68 2.27 1.82; O 2.21 9.94 1.95; H 2.82 10.01 2.70; O 2.08 6.21 1.28; H 2.58 5.50 1.77"}}, {"copies": 12, "per_nm²": 10.9, "each_further_copy_eV": {"rev-vdW-DF2": -0.72, "r²SCAN+rVV10": -0.86, "optB88-vdW": -0.77, "RPBE": -0.13, "range": "0.73 eV, 118% of their mean size (0.14 eV without RPBE)", "signs": "agree"}, "mean_of_all_copies_eV": {"rev-vdW-DF2": -1.06, "r²SCAN+rVV10": -1.16, "optB88-vdW": -1.12, "RPBE": -0.6}, "in_rev-vdW-DF2": {"copies_by_their_bonds": {"O to 1 Si and 1 Ti": 6, "O to 1 Ti": 3, "O to 1 Si": 2, "O to 1 Si and 2 Ti": 1}, "bonds_to_the_slab_Å": {"O–Si": "1.72 to 1.81", "O–Ti": "1.90 to 2.38"}, "to_the_nearest_other_copy_Å": "2.53 to 2.84", "mean_bader_charge_e": -0.75, "work_function_eV": 3.8, "largest_move_of_a_slab_atom_Å": 0.48, "the_last_copy_is_bonded": "O to 1 Si and 2 Ti", "the_last_copy's_wavenumbers_cm-1": "270 367 452 553 750 3516", "structure_Å": "O 3.38 4.04 1.64; H 4.16 3.67 2.12; O 5.80 9.63 1.21; H 6.31 8.94 1.73; O 9.99 7.37 1.85; H 10.52 6.92 2.54; O 6.23 3.24 1.90; H 6.53 3.96 2.47; O 8.32 1.46 1.15; H 7.60 1.84 1.71; O 7.23 7.50 1.71; H 8.15 7.52 2.08; O 10.86 2.31 1.22; H 10.01 2.05 1.67; O 2.69 9.39 1.97; H 1.94 9.48 2.58; O 2.02 6.16 1.27; H 2.57 5.46 1.73; O 11.47 9.75 1.32; H 10.97 8.89 1.47; O 4.25 7.57 1.15; H 3.61 8.00 1.80; O -0.24 4.91 1.01; H -0.04 4.51 1.88"}}, {"copies": 15, "per_nm²": 13.6, "mean_of_all_copies_eV": {"rev-vdW-DF2": -0.96, "r²SCAN+rVV10": -1.05, "optB88-vdW": -1.03, "RPBE": -0.46}, "in_rev-vdW-DF2": {"copies_by_their_bonds": {"O to 1 Si and 1 Ti": 7, "O to 1 Si": 4, "O to 1 Ti": 3, "O to 1 Si and 2 Ti": 1}, "bonds_to_the_slab_Å": {"O–Si": "1.65 to 1.83", "O–Ti": "1.93 to 2.35"}, "to_the_nearest_other_copy_Å": "2.38 to 2.64", "mean_bader_charge_e": -0.75, "work_function_eV": 4.0, "largest_move_of_a_slab_atom_Å": 1.21, "the_last_copy_is_bonded": "O to 1 Si and 1 Ti", "the_last_copy's_wavenumbers_cm-1": "297 361 445 799 1006 3336", "structure_Å": "O 4.30 7.48 1.14; H 3.63 7.85 1.78; O 9.97 5.90 1.95; H 9.69 6.60 2.57; O 9.74 8.47 1.03; H 10.43 9.05 1.47; O 7.85 1.66 0.89; H 7.20 1.73 1.70; O 8.97 3.43 2.41; H 9.25 4.38 2.46; O 11.22 0.82 1.54; H 11.99 1.33 1.88; O 3.55 4.15 1.64; H 2.90 4.84 1.93; O 5.89 2.57 1.89; H 5.28 2.97 2.55; O 2.00 6.26 1.31; H 1.78 7.17 1.66; O 2.17 8.86 1.85; H 2.00 9.40 2.64; O 0.47 4.22 1.15; H -0.12 4.65 1.83; O 2.30 1.84 1.17; H 2.91 2.49 1.61; O 7.36 7.33 1.45; H 6.92 6.46 1.64; O 5.81 9.52 1.26; H 6.31 8.81 1.74; O 6.06 5.14 1.10; H 5.24 5.06 1.65"}}, {"copies": 16, "per_nm²": 14.5, "mean_of_all_copies_eV": {"rev-vdW-DF2": -0.92, "r²SCAN+rVV10": -1.02, "optB88-vdW": -1.0, "RPBE": -0.42}, "in_rev-vdW-DF2": {"copies_by_their_bonds": {"O to 1 Si and 1 Ti": 11, "O to 1 Si": 3, "O to 1 Ti": 1, "O to 2 Si and 1 Ti": 1}, "bonds_to_the_slab_Å": {"O–Si": "1.67 to 1.96", "O–Ti": "2.03 to 2.34"}, "to_the_nearest_other_copy_Å": "2.45 to 2.62", "mean_bader_charge_e": -0.79, "work_function_eV": 3.55, "largest_move_of_a_slab_atom_Å": 1.56, "the_last_copy_is_bonded": "O to 2 Si and 1 Ti", "the_last_copy's_wavenumbers_cm-1": "326 362 418 674 984 3440", "structure_Å": "O 5.44 0.12 2.36; H 5.54 1.10 2.27; O 6.37 2.59 2.01; H 6.36 3.30 2.69; O 8.04 0.76 1.54; H 7.29 0.40 2.06; O 8.65 3.36 2.68; H 9.01 4.26 2.46; O 6.14 5.23 1.04; H 6.90 5.75 1.40; O 7.17 7.47 1.47; H 7.97 7.93 1.83; O 9.64 8.37 1.09; H 10.42 8.87 1.44; O 0.47 0.36 1.15; H 0.92 1.04 1.71; O 2.88 -0.62 2.05; H 2.80 0.04 2.76; O 0.38 4.31 1.19; H -0.32 4.82 1.72; O 2.31 1.98 1.08; H 3.06 2.54 1.40; O 4.46 7.55 1.39; H 5.39 7.34 1.66; O 4.10 3.73 1.17; H 4.40 4.45 1.76; O 9.70 5.76 1.90; H 9.75 6.44 2.58; O 2.19 6.16 1.33; H 1.91 6.96 1.82; O 9.98 2.27 0.91; H 10.43 2.59 1.73"}}, {"copies": 17, "per_nm²": 15.4, "mean_of_all_copies_eV": {"rev-vdW-DF2": -0.82, "r²SCAN+rVV10": -0.91, "optB88-vdW": -0.9, "RPBE": -0.3}, "in_rev-vdW-DF2": {"copies_by_their_bonds": {"O to 1 Si and 1 Ti": 7, "O to 1 Si": 4, "O to 1 Ti": 3, "O to 1 Si and 2 Ti": 2, "O to 2 Si": 1}, "bonds_to_the_slab_Å": {"O–Si": "1.68 to 1.91", "O–Ti": "1.99 to 2.44"}, "to_the_nearest_other_copy_Å": "2.39 to 2.62", "mean_bader_charge_e": -0.77, "work_function_eV": 3.95, "largest_move_of_a_slab_atom_Å": 1.47, "the_last_copy_is_bonded": "O to 2 Si", "the_last_copy's_wavenumbers_cm-1": "258 358 462 585 843 3498", "structure_Å": "O 11.18 5.18 0.87; H 10.75 4.64 1.59; O 6.63 4.05 1.90; H 6.90 3.37 2.54; O 9.11 9.56 1.50; H 9.08 8.64 1.98; O 3.97 4.14 1.89; H 4.94 4.28 2.08; O -0.17 7.96 0.68; H 0.23 7.64 1.56; O 7.70 1.58 1.00; H 8.16 0.88 1.58; O 5.80 9.29 1.17; H 5.41 10.11 1.60; O 1.49 4.24 2.35; H 2.38 4.01 2.69; O 4.98 1.83 1.20; H 4.32 2.38 1.68; O 3.93 7.54 1.07; H 3.44 8.09 1.75; O 1.25 6.83 2.53; H 1.79 7.66 2.46; O 11.82 0.83 1.31; H 11.10 0.21 1.63; O 2.76 -0.51 1.99; H 2.32 0.05 2.66; O 9.28 7.16 2.08; H 8.72 6.59 2.63; O 9.97 2.88 1.25; H 10.56 2.23 1.70; O 8.50 5.11 0.80; H 7.76 4.68 1.45; O 6.33 6.56 0.81; H 6.68 6.09 1.59"}}], "denser_layers": "With 18 copies DFT's relaxations left no such layer: two copies came within bonding distance (2 starts). So the last row is where the search ended, and a real layer may saturate before or after it.", "lower_structures": ["In rev-vdW-DF2, with 15 in the cell, a start in which two copies came within bonding distance ended 0.90 eV a cell lower, so that layer is at best metastable.", "In rev-vdW-DF2, with 16 in the cell, a start in which two copies came within bonding distance ended 1.60 eV a cell lower, so that layer is at best metastable.", "In rev-vdW-DF2, with 17 in the cell, a start in which two copies came within bonding distance ended 1.18 eV a cell lower, so that layer is at best metastable."], "whether_the_methods_agree_on_further_copies": {"margin_eV": 0.05, "on_each_member's_sign": {"agree": 5, "disagree": 0}, "on_each_pair's_order": {"agree": 8, "disagree": 0, "too_close_to_tell": 2}}, "doubts": ["Some of these results are doubtful; see the notes after them."], "notes_on_the_results": {"doubts": ["With 15, 16, 17 in the cell, atoms of the slab move by up to 1.6 Å, which the listed structures don't show. So those energies include a lifting of atoms or a rebuilding of the face, which wasn't searched for itself. They can lie several eV a cell above the lowest, so no further copy's energy is listed between such a row and the next."]}, "run_times": ["a search for a fragment's layers with the learned potential PET-MAD (120 atoms): 6,529 s on 16 vCPUs (Intel Xeon).", "anneals by molecular dynamics, and relaxations with a learned potential, and not DFT, 9 runs (74 to 108 atoms): 99 to 135 s each on one shared H100.", "relaxations with a learned potential, and not DFT, 9 runs (74 to 108 atoms): 1 to 3 s each on one shared H100.", "rev-vdW-DF2 relaxation of a slab in our DFT code, 34 runs (72 to 108 atoms): 31 to 586 s each on 16 vCPUs (AMD EPYC, Intel Xeon).", "rev-vdW-DF2 single point on a slab in our DFT code, with a search for lower electronic states, 10 runs (72 to 106 atoms): 14 to 1,154 s each on 16 vCPUs (AMD EPYC, Intel Xeon).", "r²SCAN+rVV10 single point on a slab in our DFT code, with a search for lower electronic states, 9 runs (72 to 106 atoms): 98 to 240 s each on 16 vCPUs (AMD EPYC, Intel Xeon).", "optB88-vdW single point on a slab in our DFT code, with a search for lower electronic states, 9 runs (72 to 106 atoms): 31 to 165 s each on 16 vCPUs (AMD EPYC, Intel Xeon).", "RPBE single point on a slab in our DFT code, with a search for lower electronic states, 9 runs (72 to 106 atoms): 32 to 84 s each on 16 vCPUs (AMD EPYC, Intel Xeon).", "rev-vdW-DF2 force constants of an adsorbate by finite differences in our DFT code, 8 runs (74 to 106 atoms): 111 to 696 s each on 16 vCPUs (AMD EPYC, Intel Xeon)."]}